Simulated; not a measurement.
{"formula": "RbK2Gd(PO4)2", "space_group": "P-3m1", "property": "magnetic ground state among collinear orders", "method": {"name": "r²SCAN", "program": "dft", "known_error": "On compounds whose moments are Gd's in our tests, it told rightly whether a magnet has a net moment or is an antiferromagnet in 74 of 88, and gave a net moment to 14 of the 68 antiferromagnets. Its competing phases and elements may have used any of our builds. Put on one zero, their energies agreed within 0.13 meV per atom in nine of ten, but about one magnetic run in fifty ended in another state."}, "notes": ["The moments are spins alone, and a site's is that within a sphere whose radius is about 0.4 of its atom's shortest bond.", "The gap in r²SCAN is typically 20 to 30% too narrow, by our tests."], "caution": "Some of these results are doubtful; see the notes after them.", "values": {"magnetic_order": "ferromagnetic", "kind_of_order_is_decided_in_this_method": false, "net_moment_μB_per_formula_unit": 7.0, "magnetisation_T": 0.37, "site_moments_μB": {"Gd": 6.85}, "list_of_orders": [{"order": "spins opposed in 2/3 of the Gd–Gd pairs at 5.71 Å and none at 7.74 Å", "energy_meV_per_magnetic_atom": -0.1}, {"order": "spins opposed in 2/3 of the Gd–Gd pairs at 5.71 Å and all at 7.74 Å", "energy_meV_per_magnetic_atom": -0.1}, {"order": "spins opposed in none of the Gd–Gd pairs at 5.71 Å and all at 7.74 Å", "energy_meV_per_magnetic_atom": 0.0}, {"order": "parallel spins", "energy_meV_per_magnetic_atom": 0}]}, "structure": {"cell": {"a": 5.707, "c": 7.738}, "sites": [["Rb", "1a", 0, 0, 0], ["K", "2d", "1/3", "2/3", 0.2715], ["Gd", "1b", 0, 0, 0.5], ["P", "2d", "1/3", "2/3", 0.7452], ["O", "2d", "1/3", "2/3", 0.9397], ["O", "6i", 0.1866, 0.8134, 0.6722]], "relaxed_in": "r²SCAN", "starting_structure": "a calculated one from the Open Quantum Materials Database"}, "ground_state": {"method": "r²SCAN", "program": "dft", "energy_above_hull_meV_per_atom": 11}, "notes_on_the_results": {"notes": ["By their coarse meshes of k-points, the list's energies can be several meV off.", "The lowest orders that were compared lie within 1 meV per magnetic atom of each other, so in this method the crystal would order only below about 10 K, if at all, unless other pairs of spins couple more strongly.", "The magnetic order is undecided, since the lowest states are too close to rank with confidence. One of them has opposed spins and no net moment, and the values are for another.", "No state is clearly lower than this one, of those found from four collinear starts. The list's distances and energies, per Gd, are from rougher runs with fewer k-points, on the structure relaxed from parallel spins. With the full k-points, and relaxed only where that promised a gain, the best other state lies 0.1 meV per Gd lower. That is so slight that parallel spins are shown by convention."]}}